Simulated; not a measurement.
{"formula": "ZnBeSe2", "space_group": "Cm", "property": "surface energy and band edges", "of": {"face": "(3 0 -1)", "terminations": ["Zn2Be2Se3, with Se at 0.14 Å beneath it as cut", "Se, with Zn2Be2Se3 at 0.13 Å beneath it as cut"]}, "method": {"name": "r²SCAN on a slab, with HSE06 for the band edges that are marked so", "program": "dft", "known_error": "In our tests on ten faces, ionisation energies were on average 0.4 eV off in HSE06 and 0.8 in r²SCAN, and up to 1.1 and 1.7 too low (MgO), and seven faces' affinities 0.3 and 0.4 eV off on average, and up to 0.9 and 1.2; the surface energy is untested."}, "notes": ["The band edges are the crystal's own, and leave out the face's states in the gap, which either side may hold.", "The cut breaks 4.8 Be–Se (2.23 to 2.25 Å) and 4.8 Zn–Se (2.44 to 2.45 Å) bonds per nm², for the two new faces together.", "The slab's two sides differ, so its energy and stress are their means, and any pair of numbers is in the order of the terminations.", "The slab is bare and stoichiometric. A learned potential (PET-OMat) chose its cut and starting positions, from which r²SCAN relaxed it, with its middle held. A reconstruction may have been missed.", "The remaining notes are on the crystal's structure and ground state.", "The gap in r²SCAN is typically 20 to 30% too narrow, by our tests."], "structure": {"cell": {"a": 12.651, "b": 3.815, "c": 6.663, "beta": 99.62}, "sites": [["Zn", "2a", 0, 0, 0], ["Zn", "2a", 0.244, 0, 0.7361], ["Be", "2a", 0.4933, 0, 0.4861], ["Be", "2a", 0.7489, 0, 0.2486], ["Se", "2a", 0.1955, 0, 0.0757], ["Se", "2a", 0.4391, 0, 0.7872], ["Se", "2a", 0.6731, 0, 0.5305], ["Se", "2a", 0.9292, 0, 0.3205]], "relaxed_in": "r²SCAN", "starting_structure": "a calculated one from the Alexandria database", "slab": {"atoms": 72, "thickness_A": 17.2, "surface_cell": {"a": 3.82, "b": 21.8, "gamma": 90.0}}}, "values": {"mean_surface_energy_J_per_m2": 0.49, "ionisation_energy_eV": [6.0, 5.93], "electron_affinity_eV": [3.0, 2.93], "ionisation_energy_hse06_eV": [6.33, 6.25], "electron_affinity_hse06_eV": [2.83, 2.75], "empty_surface_states_below_conduction_bottom_eV": 0.29, "mean_tensile_surface_stress_averaged_over_directions_N_per_m": 0.4, "outer_atoms_move_out_from_slab_middle_A": [{"Se": 0.15, "Zn": -0.44, "Be": -0.46}, {"Se": 0.09}]}, "ground_state": {"method": "r²SCAN", "program": "dft", "energy_above_hull_meV_per_atom": 19, "magnetic_order": "none"}, "run_times": {"this_property": ["The learned potential PET-OMat, first guess at the structure, which DFT may not use (8 atoms): 11 s on 4 vCPUs (AMD EPYC).", "The learned potential PET-OMat, screening and relaxations of candidate slabs, 3 runs (at most 128 atoms): from 64 s (1 face) to 3.0 min (15 faces) on 16 vCPUs (Intel Xeon), summing to 5.2 min.", "r²SCAN relaxation in a fixed cell, 6 runs (cell with vacuum): from 25 s (48 atoms, 6 k-points, 4 steps) to 55 s (72 atoms, 6 k-points, 4 steps) on 16 vCPUs (AMD EPYC), summing to 4.1 min.", "r²SCAN single point, 8 runs (cell with vacuum): from 16 s (48 atoms, 6 k-points) to 51 s (72 atoms, 8 k-points) on 16 vCPUs (AMD EPYC), summing to 4.9 min.", "r²SCAN single point, 6 runs: from 14 s (8 atoms, 104 k-points) to 48 s (48 atoms, 4 k-points, cell with vacuum) on 4 vCPUs, summing to 2.8 min.", "r²SCAN single point with band energies, 3 runs (72 atoms, cell with vacuum): from 1.8 min to 2.3 min (both of those: 8 k-points, bands at 17 k-points) on 16 vCPUs (AMD EPYC), summing to 5.9 min.", "r²SCAN single point with band energies, 2 runs (8 atoms, bands at 1 k-point): 7 s (36 k-points) and 8 s (48 k-points) on 4 vCPUs (AMD EPYC).", "HSE06 single point with band energies (8 atoms, 36 k-points, bands at 1 k-point): 12 s on 16 vCPUs (AMD EPYC).", "HSE06 single point, 3 runs (48 atoms, cell with vacuum): from 45 s (2 k-points) to 2.0 min (4 k-points) on 16 vCPUs (AMD EPYC), summing to 3.6 min.", "Together these used 6.6 vCPU-hours.", "These runs were for 3 cuts of its faces together."]}}